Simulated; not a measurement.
{"formula": "KBPO4F", "space_group": "Cc", "property": "band gap", "method": {"name": "HSE06, without phonons or spin–orbit coupling, but for the values that name the coupling", "program": "our DFT code"}, "notes": ["Coordinates of k are in the reciprocal axes of the conventional cell."], "values": {"band_gap_eV": 8.23, "gap_type": "indirect, but nearly direct", "valence_top_at": "zone-boundary point k = (0.5, 0.5, −0.5)", "conduction_bottom_at": "Γ", "least_direct_gap_eV": 8.24, "least_direct_gap_at": "Γ", "band_gap_with_spin_orbit_eV": 8.23}, "structure": {"cell": {"a": 4.303, "b": 7.906, "c": 12.104, "beta": 90.33}, "sites": [["K", "4a", 0, 0.1511, 0], ["B", "4a", 0.096, 0.1602, 0.6992], ["P", "4a", 0.089, 0.4832, 0.7798], ["O", "4a", 0.2401, 0.3203, 0.7312], ["O", "4a", 0.3383, 0.0315, 0.6915], ["O", "4a", 0.3538, 0.3824, 0.2774], ["O", "4a", 0.4724, 0.0308, 0.3946], ["F", "4a", 0.4706, 0.3261, 0.0907]], "relaxed_in": "r²SCAN", "starting_structure": "a calculated one from the Materials Cloud three-dimensional crystals database, as copied in the data set Massive Atomic Diversity"}, "ground_state": {"method": "r²SCAN", "program": "our DFT code", "energy_above_hull_meV_per_atom": 0, "band_gap_eV": 7.08, "magnetic_order": "none"}, "notes_on_the_results": {"notes": ["Spin–orbit coupling doesn't change the gap in r²SCAN on this structure, and so is taken not to change HSE06's.", "The remaining notes are on the crystal's structure and ground state.", "An estimate puts this formula's other structure higher. It rests on a stored DFT result in VASP's r²SCAN, shifted by a fit to the scale of our DFT code's r²SCAN. Only the shift depends on a structure that a learned potential relaxed."], "on_the_method": {"known_error": "In our tests on 19 crystals other than halides to which it gave over 6 eV, HSE06 missed the measured gap, mostly an edge of absorption, by 0.65 eV on average, and was usually too narrow."}}, "run_times": {"this_property": ["Our DFT code, HSE06 single point with band energies (16 atoms, 30 k-points, bands at 4 k-points): 27 s on 16 vCPUs (AMD EPYC).", "Our DFT code, r²SCAN+SOC single point with band energies (16 atoms, 48 k-points, with a search for the band edges over many further k-points): 37 s on 16 vCPUs (AMD EPYC).", "Together these used 17 vCPU-minutes.", "Of these, the runs added for a study of the band edges with spin–orbit coupling (methods run: r²SCAN+SOC) used 9.9 vCPU-minutes.", "A calculation may also rest on runs that weren't added for it."]}}